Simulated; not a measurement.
{"formula": "Zr6SnTe", "space_group": "Pm-3", "property": "orbital make-up of the electronic states", "method": {"name": "r²SCAN, with Löwdin's projections of the states", "program": "our DFT code", "known_error": "In our tests on 61 crystals, our DFT code and VASP agreed within 0.05 eV on a centre and 1 point on a share nine times in ten, but another choice of orbitals often changes a share by 10 to 60% of itself, and typically moves a centre by 0.1 eV, or by 0.3 for an early metal's d and 0.7 for a metal's p."}, "notes": ["Our DFT code projects the states on free atoms' orbitals, made orthogonal by Löwdin's method, and our own script averages over energy, so counts and shares are approximate.", "A shell's centre is the mean energy of the middle 80% of its filled states, over all its element's atoms, and its marks are the means around their 10% and 90% points. Its count includes its share of the bonds, so a formally empty shell has one too.", "Energies are from the Fermi level, and states are counted down to −17 eV. A shell may have gaps between its marks, so its centre is a mean and needn't be a level. Weight in a distant band can pull a mark far out, and the centre too.", "Densities of states are of both spins, and are converged to about 5%, except beside narrow peaks and in dips. Those at the Fermi level are averaged over about 0.1 eV, so beside a steep edge they take in its tail.", "The rest of the states lies in shells that aren't named, such as most elements' outer s, or in no orbital, as between the atoms. Most metals' empty p shells aren't projected on, so their neighbours' counts and shares take in part of that weight.", "These states are calculated without spin–orbit coupling, which would split Sn 5p and Te 5p."], "structure": {"cell": {"a": 5.616}, "sites": [["Zr", "6f", 0.2468, 0, 0.5], ["Sn", "1a", 0, 0, 0], ["Te", "1b", 0.5, 0.5, 0.5]], "relaxed_in": "r²SCAN", "starting_structure": "a calculated one from the Alexandria database"}, "values": {"filled_shells": {"Zr 4d": {"electrons_per_atom": 3.2, "centre_eV": -1.46, "lower_mark_eV": -4.3, "upper_mark_eV": -0.2}, "Sn 5s": {"electrons_per_atom": 1.3, "centre_eV": -8.19, "lower_mark_eV": -8.4, "upper_mark_eV": -6.6}, "Sn 5p": {"electrons_per_atom": 3.0, "centre_eV": -2.95, "lower_mark_eV": -4.0, "upper_mark_eV": -1.2}, "Te 5s": {"electrons_per_atom": 1.6, "centre_eV": -12.97, "lower_mark_eV": -13.1, "upper_mark_eV": -11.3}, "Te 5p": {"electrons_per_atom": 4.2, "centre_eV": -5.05, "lower_mark_eV": -5.6, "upper_mark_eV": -2.8}}, "states_at_the_fermi_level_per_eV_per_atom": 1.13, "mean_states_per_eV_per_atom_in_ranges_from_the_fermi_level": {"−1.5 to 0 eV": 1.08, "−0.3 to 0 eV": 1.15, "0 to 0.3 eV": 1.32, "0 to 1.5 eV": 0.76}, "shares_at_the_fermi_level_percent": {"Zr 4d": 86, "Sn 5p": 3, "Te 5p": 1, "the rest": 9}, "states_at_the_fermi_level_per_eV_per_atom_of_its_element": {"Zr 4d": 1.3, "Sn 5s": 0.019, "Sn 5p": 0.26, "Te 5s": 0.027, "Te 5p": 0.1}}, "ground_state": {"method": "r²SCAN", "program": "our DFT code", "energy_above_hull_meV_per_atom": 92, "magnetic_order": "none"}, "notes_on_the_results": {"notes": ["Within 1.5 eV of the Fermi level the density of states, per eV and atom and averaged over about 0.1 eV, is highest (1.38) at +0.15 eV. It stays above half of that from −1.93 to +0.58 eV, which reaches beyond those 1.5 eV. Within 1.5 eV of the Fermi level it is lowest (0.32) at +0.85 eV."]}, "run_times": {"this_property": ["Our DFT code, r²SCAN single point with density of states (8 atoms, 7×7×7 k-mesh, 12×12×12 k-mesh for the density of states): 32 s on 4 vCPUs (AMD EPYC)."]}}